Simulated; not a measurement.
{"formula": "Ba3Fe2O6", "space_group": "I4/mmm", "property": "lattice thermal conductivity", "of": {"temperature_K": 600}, "method": {"name": "the phonons' Boltzmann equation with three-phonon, four-phonon and isotope scattering but none by spins, and wave-like tunnelling between branches, on forces from r²SCAN+U", "program": "The DFT code, phono3py 4.13 and FourPhonon 1.3, with our own scripts for the force constants", "known_error": "In our test of r²SCAN near 300 K on 7 crystals with such strongly damped phonons, it was typically a factor of 1.4 from the measured value, and mostly too low. None of those was a metal or a magnet, or held hydrogen."}, "notes": ["The crystal is taken as perfectly ordered, and any mixing of its elements on one kind of site, as in a solid solution, would usually lower the conductivity, and greatly if their masses differ widely.", "The conductivity is a mean over directions, for the perfect lattice as it is at 0 K, whether or not that survives to this temperature.", "The force constants were fitted to the forces in 42 randomly displaced supercells, with Born charges found by perturbation theory with PBEsol+U, on the crystal as relaxed in that, with a U of 3.5 eV on Fe.", "The strongest bonds set the cubic forces' share, which says little of a loosely held atom.", "The carriers' medians are weighted by the heat that each mode carries, and that of the free path needn't be the product of the other two. These medians follow whichever modes still carry the heat, so more scattering can raise them.", "Branches are counted from the lowest at each wavevector.", "The phonons' mesh has 726 wavevectors, and a listed mode's share of the heat is that of all its equivalent wavevectors together. The modes nearest Γ also stand for the longer waves that the mesh misses, so their shares, and those of the lowest frequencies, depend on the mesh.", "Tunnelling between branches is in the conductivity, and is left out of the shares of the heat and of the medians.", "An element's sites are numbered in the order in which the structure lists them.", "The heat capacity and the diffusivity too are the vibrations' alone.", "Wavevectors q are in the reciprocal axes of the conventional cell.", "The remaining notes are on the crystal's structure and ground state.", "In our tests on oxides, the gap in r²SCAN with a U missed measured ones by 0.5 eV on average, and was about as often too wide as too narrow.", "r²SCAN+U can choose the wrong magnetic order, or give one to a crystal that really has none."], "caution": "Some of these results are doubtful; see the notes after them.", "values": {"conductivity_W_per_m_K": 2.7, "conductivity_by_axis_W_per_m_K": {"a": 3.0, "b": 3.0, "c": 2.1}, "isotopically_pure_conductivity_W_per_m_K": 2.7, "conductivity_in_100_nm_grains_W_per_m_K": 2.2, "conductivity_by_axis_within_one_100_nm_grain_W_per_m_K": {"a": 2.6, "b": 2.6, "c": 1.5}, "frequency_below_which_heat_is_carried_in_100_nm_grains_cm-1": {"50%": 66, "90%": 323}, "percent_of_heat_by_the_lowest_three_branches_in_100_nm_grains": 58, "lattice_thermal_diffusivity_mm2_per_s": 1.1, "isochoric_heat_capacity_MJ_per_m3_K": 2.54, "heat_carriers": {"median_free_path_nm": 16, "median_speed_km_per_s": 2.8, "median_lifetime_ps": 4.9, "percent_of_heat_capacity_that_carries_half_the_heat": 0.85}, "frequency_below_which_heat_is_carried_cm-1": {"50%": 57, "90%": 302}, "percent_of_heat_by_frequency_cm-1": {"0 to 50": 45, "50 to 100": 29, "100 to 150": 8, "150 to 200": 2, "200 to 250": 3, "250 to 300": 2, "300 to 350": 5, "350 to 400": 3, "over 400": 3}, "percent_of_heat_by_branch": {"1": 23, "2": 25, "3": 17, "4": 4, "5": 5, "6": 2, "7 to 33": 24}, "modes_that_carry_the_most_heat": [{"branch": 3, "at": "q = (1/11, 0, 1/3)", "equivalent_wavevectors": 8, "frequency_cm-1": 46, "speed_km_per_s": 4.9, "lifetime_ps": 9.0, "percent_of_heat": 4.3}, {"branch": 3, "at": "q = (0, 0, 1/3)", "equivalent_wavevectors": 2, "frequency_cm-1": 28, "speed_km_per_s": 5.3, "lifetime_ps": 33, "percent_of_heat": 3.5}, {"branch": 2, "at": "q = (1/11, 0, 1/3)", "equivalent_wavevectors": 8, "frequency_cm-1": 33, "speed_km_per_s": 3.5, "lifetime_ps": 14, "percent_of_heat": 3.5}, {"branch": 1, "at": "q = (1/11, 0, 0)", "equivalent_wavevectors": 4, "frequency_cm-1": 21, "speed_km_per_s": 2.8, "lifetime_ps": 33, "percent_of_heat": 3.4}, {"branch": 2, "at": "q = (1/11, 0, 0)", "equivalent_wavevectors": 4, "frequency_cm-1": 30, "speed_km_per_s": 3.7, "lifetime_ps": 17, "percent_of_heat": 3.1}, {"branch": 2, "at": "q = (0, 0, 1/3)", "equivalent_wavevectors": 2, "frequency_cm-1": 14, "speed_km_per_s": 2.6, "lifetime_ps": 100, "percent_of_heat": 2.6}, {"branch": 1, "at": "q = (0, 0, 1/3)", "equivalent_wavevectors": 2, "frequency_cm-1": 14, "speed_km_per_s": 2.6, "lifetime_ps": 100, "percent_of_heat": 2.6}, {"branch": 3, "at": "q = (1/11, 0, 0)", "equivalent_wavevectors": 4, "frequency_cm-1": 38, "speed_km_per_s": 4.9, "lifetime_ps": 7.3, "percent_of_heat": 2.3}], "heat_capacity_weighted_anharmonic_linewidth_percent_of_frequency": 7.1, "cubic_forces_at_classical_thermal_displacements_percent_of_harmonic": 24, "four_phonon_percent_of_heat_carrying_phonons_scattering": 9, "tunnelling_percent_of_conductivity": 19}, "structure": {"cell": {"a": 4.003, "c": 21.476}, "sites": [["Ba", "2a", 0, 0, 0], ["Ba", "4e", 0, 0, 0.1809], ["Fe", "4e", 0, 0, 0.3963], ["O", "4e", 0, 0, 0.3083], ["O", "8g", 0, 0.5, 0.0872]], "relaxed_in": "r²SCAN+U (U = 2.5 eV on Fe)", "starting_structure": "a calculated one, made by putting other elements into a structure from the Materials Project or the Crystallography Open Database and relaxing it with the learned potential PET-OMat"}, "ground_state": {"method": "r²SCAN+U", "program": "dft", "energy_above_hull_meV_per_atom": 0, "magnetic_order": "antiferromagnetic"}, "notes_on_the_results": {"notes": ["The forces are those of the antiferromagnetic state that was calculated, at 0 K. Its spins then have less symmetry than the crystal, so the fit averages the force constants over their domains, and misses the harmonic forces by 1.0%. Heat that the spins carry is left out, and so is their scattering of phonons. That scattering would lower the lattice's part, above all where the spins are disordered. In our test at 300 K, MnF₂, MnO and MnTe, and NiO and Fe₂O₃ with a U, came out at 0.7 to 1.4 times their measured conductivities, but Cr₂O₃ at 3.4 times.", "The conductivity would be 8% higher without four-phonon scattering, and unchanged in the relaxation-time approximation.", "Our own correction for the longest sound waves, which phono3py's mesh samples poorly, gives 10% of the conductivity.", "The grains' walls are taken to scatter every phonon. The conductivity in grains includes 0.51 W/(m K) of tunnelling, which was calculated again with the walls' scattering added to the modes' widths. The values by axis within one grain include tunnelling.", "Tunnelling isn't calculated again for the mean values without four-phonon scattering and with one isotope of each element, but is held at 0.51 W/(m K).", "By the fitted force constants, the lowest optical mode at Γ is 67 cm⁻¹, moving the atoms mostly perpendicular to c, with 70% of its kinetic energy on Ba (70% on Ba2), 19% on Fe and 11% on O; and the lowest mode of the waves that double the cell, at the zone-boundary point q = (0, 0, 1), is 36 cm⁻¹, moving the atoms mostly perpendicular to c, with 66% of its kinetic energy on Ba (33% on Ba1 and 33% on Ba2), 18% on Fe and 16% on O (12% on O2). Under 40 cm⁻¹ the fit can be off by tens of cm⁻¹, and can hide a weak instability. A mode can be low because its atoms are heavy, so these shares needn't show which atom is held most loosely.", "At 600 K its phonons are strongly damped. Heat then also shifts their frequencies, which is left out, and can change the value by a third or more.", "A separate calculation of its harmonic spectrum, by frozen waves, found no imaginary mode at its own wavevectors."]}, "run_times": {"this_property": ["Drawing of randomly displaced supercells: 1 s on 4 vCPUs (AMD EPYC).", "r²SCAN+U single point, 46 runs (spin-polarised): from 11 s (66 atoms, 2 k-points) to 64 s (110 atoms, 6 k-points) on 16 vCPUs (AMD EPYC), summing to 24 min.", "PBEsol+U single point (22 atoms, 32 k-points, spin-polarised): 12 s on 4 vCPUs (AMD EPYC).", "PBEsol+U single point (22 atoms, 128 k-points, spin-polarised): 16 s on 16 vCPUs (AMD EPYC).", "PBEsol+U relaxation (22 atoms, 32 k-points, spin-polarised, 5 steps): 11 s on 16 vCPUs (AMD EPYC).", "PBEsol+U single point with band energies, 2 runs (22 atoms, 128 k-points, spin-polarised): 20 s (bands at 56 k-points) and 21 s (bands at 33 k-points) on 16 vCPUs (AMD EPYC).", "PBEsol+U DFPT permittivity and Born charges with their ground state (22 atoms, 48 k-points, further k-points of its own for the field's response, spin-polarised): 46 s on 16 vCPUs (AMD EPYC).", "phono3py and FourPhonon, phonon Boltzmann transport with three-phonon scattering and randomly sampled four-phonon processes, after a fit of force constants to given forces (11 atoms, 726 three-phonon q-points): 9.8 min on 16 vCPUs (AMD EPYC).", "Together these used 9.5 vCPU-hours."]}}